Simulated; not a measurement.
{"formula": "Mg14AgSn", "space_group": "P4/mmm", "property": "optical response and colour of a metal", "method": {"name": "r²SCAN", "program": "dft", "known_error": "In our tests on 21 metals, its reflectance near 633 nm missed the measured one by 4 percentage points in the median, but by 19 to 28 in copper, TiN and AuAl₂, and in an earlier test by 38 in VN."}, "notes": ["The spectrum is that of independent particles, without local fields or spin–orbit coupling. The free electrons' damping isn't calculated, but taken as 0.1 eV. The transitions between bands are smeared by 0.1 eV, and their lifetimes, which would smooth peaks and dips, are left out.", "A reflectance is a flat surface's at normal incidence, and the colour is that of its mirror reflection in daylight. They and ε are means over polarisations. The film is free-standing and has that mean ε, and the sunlight is AM1.5G. The sphere is far smaller than the wavelength, and a value for a range is a mean over photon energy.", "The lowest plasmon is taken as the first energy at which ε₁ rises through zero with an ε₂ under 2, or under 5 if that zero is sharp. The strongest peak of energy loss can lie far higher. Over 8 eV ε₁ often grazes zero, so the plasmon can be many eV wide, and another zero could have counted. Its energy hasn't been tested against measurement."], "structure": {"cell": {"a": 6.291, "c": 8.864}, "sites": [["Mg", "1a", 0, 0, 0], ["Mg", "1c", 0.5, 0.5, 0], ["Mg", "2e", 0, 0.5, 0.5], ["Mg", "2f", 0, 0.5, 0], ["Mg", "8r", 0.2451, 0.2451, 0.2596], ["Ag", "1b", 0, 0, 0.5], ["Sn", "1d", 0.5, 0.5, 0.5]], "relaxed_in": "r²SCAN", "starting_structure": "a calculated one from the Alexandria database"}, "values": {"unscreened_plasma_energy_of_free_electrons_eV": 6.05, "polarisation_of_plasmon_and_onset": "none, as they are those of the mean ε", "lowest_plasmon_eV": 11.18, "interband_onset_eV": null, "reflectance_percent": {"450 nm": 86, "550 nm": 87, "633 nm": 87, "650 nm": 87}, "permittivity_at_633_nm": {"ε1": -29, "ε2": 13}, "interband_ε2": {"0.5 eV": 184, "0.75 eV": 96, "1 eV": 58, "1.25 eV": 34, "1.5 eV": 24, "2 eV": 12, "3 eV": 3.8, "5 eV": 0.92}, "plasmonic_quality_−ε1/ε2_at_633_nm": 2.3, "colour_CIELAB": {"L*": 95, "a*": 0, "b*": 0, "C*": 0}, "sunlight_absorbed_by_an_opaque_piece_percent": 13, "daylight_through_a_10_nm_film_percent": 22, "width_of_hyperbolic_range_eV": 0.0, "absorption_of_a_small_sphere_in_water_um2_per_um3": {"400 to 700 nm": 6.6, "700 to 1350 nm": 1.4}, "mean_interband_ε2_from_800_to_2500_nm": 69}, "ground_state": {"method": "r²SCAN", "program": "dft", "energy_above_hull_meV_per_atom": 52, "magnetic_order": "none"}, "notes_on_the_results": {"notes": ["The free electrons' plasma energy is 6.05 eV (6.0 across c and 6.1 along c). With the transitions between bands, the lowest plasmon lies at 11.18 eV, where the mean ε₁ rises through zero and ε₂, with the free electrons' part, is 0.19.", "The mean ε₂ of the transitions between bands is already over 1 at 0.3 eV, the lowest energy that is looked at, so no onset is given. But it falls under 1 higher up. Counting only energies below 5 eV, it stays there longest from 4.72 eV, and that stretch lasts up to 20 eV, as far as is looked. A clear window, in which it stays under 1 just above the plasmon, is looked for only where the plasmon lies under 5 eV.", "The absorption of a small sphere of it in water has no strong, clear peak between 0.5 and 5 eV, but rises to 449 μm² per μm³ by 5 eV. The sphere's plasmon needs ε₁ near −3.5 and a small ε₂."]}, "run_times": {"this_property": ["r²SCAN single point with independent-particle optics (16 atoms, 245 k-points, 188 bands, k·p interpolation between the k-points): 2.4 min on 4 vCPUs (AMD EPYC)."]}}